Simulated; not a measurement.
{"formula": "Bi2O2Te", "space_group": "I4/mmm", "property": "electronic permittivity and Born charges", "method": {"name": "HSE06 perturbation theory, with the ions held, on the structure from r²SCAN", "program": "dft", "known_error": "In our tests of HSE06 on 19 crystals without moments, the electronic permittivity was typically 2% from the measured one, and at worst 35% too low."}, "notes": ["The indices and the reflectance, at normal incidence, hold well below the gap and above the vibrations, and the polarisability is by Clausius and Mossotti's relation. A single permittivity is a mean over directions, and the single index and the reflectance follow from the mean electronic permittivity. The principal indices are listed lowest first, and the birefringence is their spread.", "Tensors have x along a and y in the plane of a and b, and a Born tensor is that of the atom at its site's listed position, with a row for each direction of the field.", "The structure's stability wasn't tested in HSE06.", "The remaining notes are on the crystal's structure and ground state.", "Without spin–orbit coupling, the gap in r²SCAN of a compound of Pb, Bi or Po can be far wider than the real one, as it is in PbTe and Bi₂Te₃.", "With spin–orbit coupling a gap in r²SCAN is usually too narrow, so it needn't be nearer the real one than the gap without."], "caution": "Some of these results are doubtful; see the notes after them.", "structure": {"cell": {"a": 3.989, "c": 12.79}, "sites": [["Bi", "4e", 0, 0, 0.3458], ["O", "4d", 0, 0.5, 0.25], ["Te", "2a", 0, 0, 0]], "relaxed_in": "r²SCAN", "starting_structure": "a calculated one from the Materials Project"}, "values": {"electronic_permittivity": 12.6, "refractive_index": 3.54, "principal_refractive_indices": [3.175, 3.715, 3.715], "birefringence": 0.54, "reflectance_below_the_gap": 0.314, "electronic_polarisability_Å3_per_formula_unit": 19.3, "electronic_permittivity_tensor": [[13.8, 0, 0], [0, 13.8, 0], [0, 0, 10.1]], "born_charges_e": [{"site": "Bi", "mean": 6.3, "tensor": [[6.55, 0, 0], [0, 6.55, 0], [0, 0, 5.79]]}, {"site": "O", "mean": -4.33, "tensor": [[-4.4, 0, 0], [0, -4.4, 0], [0, 0, -4.19]]}, {"site": "Te", "mean": -3.93, "tensor": [[-4.3, 0, 0], [0, -4.3, 0], [0, 0, -3.19]]}]}, "ground_state": {"method": "r²SCAN", "program": "dft", "energy_above_hull_meV_per_atom": 0, "magnetic_order": "none"}, "notes_on_the_results": {"notes": ["Where the gap without exact exchange is narrow or closed, as it is here, HSE06's electronic permittivity can be far off. In our test on PbS, as HSE06 relaxed it, it was 24% too low.", "Spin–orbit coupling closes the gap in r²SCAN, so these values, which leave it out, may be far off."]}, "run_times": {"this_property": ["HSE06 single point (5 atoms, 72 k-points): 8 s on 16 vCPUs (AMD EPYC).", "HSE06 DFPT permittivity and Born charges with their ground state (5 atoms, 72 k-points, 2,048-point k-mesh for the field's response in a reduced basis, 18-point k-mesh for the exact exchange in that response): 12 min on 32 vCPUs (Intel Xeon).", "Together these used 6.7 vCPU-hours."]}}